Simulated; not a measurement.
{"material": "amorphous In₆₁Ga₂₄Sn₁₅ oxide", "family": "amorphous oxide semiconductors", "design": {"base": "In", "second": "Sn", "second_percent": 15, "third": "Ga", "third_percent": 24, "fourth": null, "fourth_percent": 0}, "nominal_atomic_percent": {"Ga": 9.32, "In": 23.69, "O": 61.17, "Sn": 5.83}, "method": "One cell of this glass, which learned potentials quenched from the melt and DFT then relaxed. One cell's values scatter about the glass's. Springs kept the hot anions from pairing. So fast a quench leaves more disorder than a real glass has, and the composition may really crystallise or unmix. VASP then calculated the cells in r²SCAN+rVV10 at one k-point, without spin. A cell counts as relaxed if no force is over 0.15 eV/Å. A learned potential proposes how the ions follow a strain or a field, and directions in which it slides are pinned. That can leave one cell's modulus a fifth too high. The moduli are Voigt's averages, an upper bound. Neighbours are counted within 1.32 times the cation's usual distance to its three nearest anions, and their means are over the cations. The mean bond length averages each kind of bond's median. The formation energy is from the elements' crystals and molecules, whose runs had their own cutoff and k-meshes, with no correction. The electrons' responses are plain r²SCAN's. ε∞ is from our DFT code, by perturbation theory on a 3×3×3 mesh, with the cells as VASP had relaxed them. The ions' part of κ is VASP's, with Born charges from a finite field at one k-point. The spectrum is VASP's, of independent electrons on a 3×3×3 mesh, with the empty bands raised by HSE06's shift. Tauc's line is fitted where α is 30,000 to 200,000 per cm, and no gap is given where it ends well below the cells' lowest transitions. The index is at 633 nm, from our DFT code's ε∞, with that spectrum's dispersion.", "check_against_measurements": {"summary": "Against measurements on dense films and bulk glasses of oxides and oxynitrides, this method's mean error, and its root-mean-square error in a change, were: density 1% low and 5% (45 cases); Young's modulus 18% low and 21% (29 cases); index 1% high and 3% (34 cases); dielectric constant κ 3% low and 37% (76 cases); Tauc gap 13% low and 23% (31 cases, and 1 with no value). Over amorphous materials of all sorts, they were 1% high and 2% for 50 bond lengths, and 1% high and 13% for 53 coordination numbers. No formation energy or thermal conductivity was compared. Those cases had ε∞ from VASP's finite field at one k-point, so the index and κ with our DFT code's ε∞ haven't been compared with measurements.", "properties": {"density": {"bar": "met", "least_change_taken_as_resolved": "12%"}, "Young's modulus": {"bar": "missed, with an error in a change of 21% (23% among films), against a bar of 11% and 64% for predicting no change", "least_change_taken_as_resolved": "26%"}, "refractive index": {"bar": "missed, with an error in a change of 4.1% among films, against a bar of 3.5% and 19% for predicting no change", "least_change_taken_as_resolved": "7%"}, "dielectric constant κ": {"bar": "missed, with an error in a change of 37% (45% among films), against a bar of 15% and 90% for predicting no change", "least_change_taken_as_resolved": "57%"}, "mean bond length": {"bar": "missed, with an error in a change of 2.7% among films, against a bar of 2% and 22% for predicting no change", "least_change_taken_as_resolved": "4%"}, "mean coordination number": {"bar": "missed, with an error in a change of 13% (15% among films), against a bar of 10% and 69% for predicting no change", "least_change_taken_as_resolved": "17%"}}}, "atoms_in_the_cell": {"Ga": 9, "In": 23, "O": 60, "Sn": 6}, "density_g_per_cm3": 6.312, "youngs_modulus_gpa": 110.783, "mean_coordination": 5.342, "mean_bond_length_angstrom": 2.08, "formation_energy_ev_per_atom": -1.823, "static_dielectric_constant": 13.274, "refractive_index": 2.09, "bulk_modulus_gpa": 97.186, "shear_modulus_gpa": 42.283, "electronic_dielectric_constant": 4.149, "hse06_gap_between_levels_at_gamma_ev": 2.537, "failures": [], "structure_from_the_learned_potential": {"cubic_cell_side_angstrom": 10.934, "positions_angstrom": {"Ga": [[6.141, 0.548, 1.703], [7.83, 1.898, 10.427], [8.563, 5.228, 7.724], [8.06, 10.079, 3.795], [5.956, 0.066, 5.413], [3.041, 0.779, 3.635], [8.944, 8.147, 8.868], [0.537, 4.269, 5.798], [9.454, 7.178, 5.75]], "In": [[4.361, 6.024, 2.38], [3.815, 9.208, 1.387], [1.731, 1.245, 0.679], [7.009, 3.952, 2.037], [6.024, 3.568, 7.953], [0.064, 0.865, 5.646], [6.673, 5.79, 5.181], [4.406, 2.908, 5.407], [1.353, 6.768, 3.484], [8.271, 2.424, 5.467], [8.659, 7.202, 2.262], [3.232, 10.588, 6.876], [6.444, 8.457, 7.051], [0.825, 8.633, 6.89], [9.052, 5.146, 10.708], [3.908, 8.45, 4.44], [3.621, 6.25, 6.49], [5.131, 0.127, 9.382], [0.515, 5.549, 8.519], [9.35, 10.463, 0.574], [0.503, 7.863, 0.254], [0.37, 9.703, 3.207], [1.468, 4.505, 0.72]], "O": [[7.805, 0.784, 0.953], [9.252, 0.966, 9.763], [5.033, 4.617, 6.321], [5.666, 2.34, 1.476], [3.22, 0.272, 1.901], [1.126, 10.674, 7.072], [7.656, 6.655, 0.445], [9.681, 8.506, 7.199], [6.234, 1.866, 5.79], [0.484, 4.937, 3.995], [0.191, 2.974, 1.498], [7.083, 8.255, 9.042], [2.279, 8.732, 3.091], [3.485, 9.901, 8.852], [4.974, 8.042, 2.676], [0.873, 2.734, 7.167], [9.333, 1.318, 6.906], [3.619, 1.51, 10.044], [7.785, 6.735, 6.751], [8.417, 9.266, 2.191], [0.14, 7.886, 4.998], [3.25, 6.326, 4.348], [10.441, 2.834, 4.915], [7.013, 5.135, 9.002], [2.385, 6.084, 1.69], [9.829, 8.863, 10.3], [6.348, 1.906, 9.32], [9.658, 3.892, 8.843], [1.438, 0.238, 4.273], [0.315, 10.72, 1.32], [8.261, 2.971, 3.462], [0.097, 5.861, 10.866], [7.942, 3.515, 0.242], [6.538, 0.221, 3.465], [1.064, 1.585, 9.588], [7.631, 4.067, 6.564], [9.718, 10.736, 4.226], [2.883, 8.436, 6.367], [1.731, 4.245, 9.548], [5.493, 10.391, 7.261], [2.264, 8.794, 0.043], [5.325, 4.982, 0.624], [3.187, 2.544, 3.942], [5.882, 4.973, 3.44], [1.399, 7.499, 8.687], [5.394, 10.38, 0.432], [10.163, 5.485, 6.563], [9.443, 6.381, 8.963], [4.601, 7.628, 10.859], [2.861, 3.061, 1.063], [4.281, 3.845, 9.06], [5.34, 7.397, 5.657], [8.349, 6.832, 4.271], [9.066, 5.104, 2.033], [1.873, 5.155, 6.8], [10.754, 7.78, 2.226], [7.237, 9.646, 5.412], [4.572, 6.891, 8.354], [4.151, 10.648, 4.861], [3.614, 1.791, 7.113]], "Sn": [[10.127, 3.682, 3.041], [3.251, 8.024, 9.379], [4.543, 3.14, 0.028], [2.538, 2.673, 8.58], [6.1, 6.588, 10.071], [10.357, 2.037, 8.505]]}}, "structure_relaxed_by_dft": {"cubic_cell_side_angstrom": 10.913, "positions_angstrom": {"Ga": [[6.116, 0.541, 1.702], [7.819, 1.884, 10.418], [8.544, 5.227, 7.71], [8.039, 10.067, 3.795], [5.939, 0.087, 5.415], [3.041, 0.779, 3.622], [8.932, 8.148, 8.87], [0.533, 4.264, 5.779], [9.429, 7.18, 5.736]], "In": [[4.34, 5.995, 2.379], [3.829, 9.173, 1.386], [1.747, 1.206, 0.653], [6.982, 3.928, 2.051], [6.024, 3.538, 7.919], [0.066, 0.875, 5.641], [6.654, 5.784, 5.175], [4.401, 2.982, 5.329], [1.35, 6.751, 3.472], [8.249, 2.402, 5.455], [8.639, 7.187, 2.248], [3.218, 10.599, 6.862], [6.434, 8.457, 7.045], [0.822, 8.624, 6.89], [9.03, 5.123, 10.687], [3.904, 8.435, 4.435], [3.616, 6.251, 6.493], [5.149, 0.118, 9.357], [0.513, 5.525, 8.506], [9.342, 10.443, 0.593], [0.529, 7.832, 0.262], [0.372, 9.674, 3.219], [1.452, 4.478, 0.73]], "O": [[7.802, 0.794, 0.988], [9.244, 0.935, 9.756], [5.031, 4.634, 6.324], [5.64, 2.332, 1.468], [3.253, 0.264, 1.888], [1.114, 10.668, 7.078], [7.645, 6.648, 0.433], [9.666, 8.503, 7.193], [6.199, 1.9, 5.78], [0.477, 4.924, 3.97], [0.172, 2.941, 1.482], [7.065, 8.261, 9.042], [2.288, 8.71, 3.076], [3.479, 9.894, 8.83], [4.988, 8.0, 2.68], [0.858, 2.73, 7.145], [9.297, 1.296, 6.902], [3.632, 1.503, 9.998], [7.765, 6.736, 6.746], [8.391, 9.248, 2.19], [0.145, 7.893, 4.982], [3.24, 6.296, 4.344], [10.415, 2.828, 4.902], [6.993, 5.122, 8.976], [2.372, 6.083, 1.664], [9.836, 8.849, 10.299], [6.361, 1.889, 9.275], [9.645, 3.875, 8.827], [1.445, 0.232, 4.282], [0.326, 10.706, 1.342], [8.236, 2.922, 3.444], [0.091, 5.835, 10.854], [7.904, 3.51, 0.242], [6.504, 0.227, 3.474], [1.075, 1.574, 9.558], [7.635, 4.061, 6.535], [9.703, 10.728, 4.228], [2.872, 8.428, 6.368], [1.739, 4.237, 9.536], [5.484, 10.393, 7.254], [2.261, 8.817, 0.04], [5.311, 4.978, 0.628], [3.166, 2.561, 3.891], [5.828, 4.907, 3.471], [1.4, 7.472, 8.685], [5.408, 10.333, 0.414], [10.154, 5.491, 6.548], [9.43, 6.373, 8.956], [4.576, 7.598, 10.851], [2.852, 3.038, 1.057], [4.285, 3.846, 9.028], [5.329, 7.397, 5.649], [8.322, 6.814, 4.255], [9.033, 5.082, 2.044], [1.89, 5.123, 6.793], [10.73, 7.759, 2.225], [7.237, 9.643, 5.426], [4.58, 6.904, 8.343], [4.137, 10.631, 4.856], [3.588, 1.829, 7.04]], "Sn": [[10.097, 3.653, 3.029], [3.244, 8.026, 9.362], [4.531, 3.141, 0.017], [2.541, 2.681, 8.542], [6.086, 6.58, 10.05], [10.338, 2.01, 8.492]]}}, "run_times": ["r²SCAN response to a field in our DFT code, 4 runs (98 to 100 atoms): 27 to 30 s each on one H100."]}